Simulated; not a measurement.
{"formula": "Sc2Pd9Pt", "space_group": "P4/mmm", "property": "Bader charges", "method": {"name": "r²SCAN, with Bader's analysis of the density", "program": "our DFT code", "known_error": "In our tests on over 100 crystals, our DFT code's and VASP's mean charges of an element differed by 0.01 e in the median, and by about 0.3 e at most, in perchlorates, where our DFT code's match a calculation with all the electrons."}, "notes": ["Sites are numbered by element in the order of the structure's list, and are given only where an element's atoms differ by 0.05 e or more.", "A Bader charge is not an oxidation state: in a salt it's usually smaller, and in an alloy it also counts how the atoms share the space.", "Our own script averages the atoms' charges, and gives any maximum of the density on a bond between two like atoms of a non-metal or metalloid to those atoms.", "Electrons between the atoms, as in an electride, count as an atom's unless the density has a maximum there.", "The values leave out spin–orbit coupling."], "structure": {"cell": {"a": 3.936, "c": 11.968}, "sites": [["Sc", "2g", 0, 0, 0.3319], ["Pd", "1c", 0.5, 0.5, 0], ["Pd", "2e", 0, 0.5, 0.5], ["Pd", "2h", 0.5, 0.5, 0.3328], ["Pd", "4i", 0, 0.5, 0.1661], ["Pt", "1a", 0, 0, 0]], "relaxed_in": "r²SCAN", "starting_structure": "a calculated one from the Alexandria database"}, "values": {"mean_charges_e": {"Sc": 1.67, "Pd": -0.34, "Pt": -0.26}, "charges_of_unlike_sites_e": {"Pd1": 0.03, "Pd2": -0.53, "Pd3": -0.52, "Pd4": -0.25}, "mean_basin_volumes_Å3": {"Sc": 9.8, "Pd": 16.5, "Pt": 17.4}}, "ground_state": {"method": "r²SCAN", "program": "our DFT code", "energy_above_hull_meV_per_atom": 42, "magnetic_order": "none"}, "run_times": {"this_property": ["Our DFT code, r²SCAN single point with Bader charges (12 atoms, 486 k-points): 54 s on 4 vCPUs (Intel Xeon)."]}}